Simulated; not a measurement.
{"formula": "RbCl", "space_group": "Fm-3m", "property": "Seebeck coefficient against doping and temperature", "of": {"carriers": "electrons"}, "method": {"name": "Boltzmann equation at a constant relaxation time, on HSE06's bands with spin–orbit coupling, as our own script fitted them to its levels and r²SCAN's", "program": "The DFT code and BoltzTraP2 26.3.1", "known_error": "In our only tests with gaps over 1 eV in r²SCAN, on three oxides and TiCoSb, whose gaps reach 2.2 eV, it fell short of all 14 measured coefficients, typically by a third."}, "notes": ["BoltzTraP2 interpolated the bands from 57 k-points that symmetry leaves distinct, and misses further points near the edges by about 1 meV.", "Each mass is that of one parabolic band with as many electrons and the same conductivity or Seebeck coefficient.", "While one sign of carrier conducts, the coefficient depends on how the relaxation time changes with energy, and not on its length. The second set of values has scattering in proportion to the density of states, which in doped crystals missed measurements by more, nearly always falling short, and sometimes had the wrong sign.", "The highest power factor is sought among the dopings of 10¹⁷ to 10²¹ per cm³ that give the coefficient the carriers' own sign, and leave the Fermi level within 0.5 eV of the gap.", "Doping only moves the Fermi level in the static crystal's bands, which is crude at 10²¹ per cm³. Phonon drag and polarons are left out, and whether the crystal can be so doped or so heated isn't calculated.", "The remaining notes are on the crystal's structure and ground state.", "The gap of a halide in r²SCAN+rVV10 is typically 25 to 35% too narrow, by our tests."], "caution": "Some of these results are doubtful; see the notes after them.", "structure": {"cell": {"a": 6.547}, "sites": [["Rb", "4a", 0, 0, 0], ["Cl", "4b", 0.5, 0.5, 0.5]], "relaxed_in": "r²SCAN+rVV10", "starting_structure": "a measured one from the Crystallography Open Database"}, "values": {"net_doping_per_cm3": [1e+18, 1e+19, 1e+20, 1e+21], "seebeck_coefficient_microvolt_per_K": {"300 K": [-383, -194, -59, null], "600 K": [-473, -279, -110, null], "900 K": [-527, -331, -150, null]}, "seebeck_coefficient_with_scattering_by_density_of_states_microvolt_per_K": {"300 K": [-334, -153, -38, null], "600 K": [-425, -232, -76, null], "900 K": [-477, -282, -109, null]}, "conductivity_over_relaxation_time_1e18_per_ohm_m_s": {"300 K": [0.065, 0.65, 6.2, null], "600 K": [0.064, 0.63, 6.1, null], "900 K": [0.062, 0.62, 6.0, null]}, "fermi_level_above_the_conduction_band_bottom_eV": {"300 K": [-0.05, 0.02, 0.18, null], "600 K": [-0.15, -0.03, 0.17, null], "900 K": [-0.28, -0.1, 0.14, null]}, "conductivity_mass_in_electron_masses": {"300 K": [0.43, 0.43, 0.45, null], "600 K": [0.44, 0.44, 0.46, null], "900 K": [0.45, 0.45, 0.47, null]}, "seebeck_mass_in_electron_masses": {"300 K": [0.42, 0.42, 0.43, null], "600 K": [0.43, 0.43, 0.44, null], "900 K": [0.43, 0.43, 0.44, null]}, "highest_power_factor_over_relaxation_time_1e10_W_per_m_K2_s": {"300 K": 2.7, "600 K": 7.6, "900 K": 14}, "doping_at_that_power_factor_per_cm3": {"300 K": 3e+19, "600 K": 7e+19, "900 K": 1e+20}, "seebeck_coefficient_at_that_power_factor_microvolt_per_K": {"300 K": -129, "600 K": -131, "900 K": -132}, "gap_of_these_bands_eV": 6.3}, "ground_state": {"method": "r²SCAN+rVV10", "program": "dft", "energy_above_hull_meV_per_atom": 0, "magnetic_order": "none"}, "notes_on_the_results": {"notes": ["The bands are r²SCAN's, corrected by a fit to HSE06's own levels at 56 k-points. Near the edges the fit misses a point that is left out of it by about 2 meV, on average.", "The bands have a gap of 6.30 eV, against a gap of 5.61 eV in r²SCAN with spin–orbit coupling.", "Within 0.3 eV of their bottom, the conduction bands have minima at Γ (one valley).", "A null Seebeck coefficient at one doping is where the Fermi level would lie over 0.5 eV beyond the gap, which wasn't calculated."]}, "run_times": {"this_property": ["r²SCAN single point, 2 runs (2 atoms): 3 s (5×5×5 k-mesh) and 4 s (8×8×8 k-mesh) on 4 vCPUs (AMD EPYC).", "r²SCAN single point with band energies, 2 runs (2 atoms, 5×5×5 k-mesh): 4 s (bands at 47 k-points) and 5 s (bands at 2 k-points) on 4 vCPUs (AMD EPYC).", "r²SCAN+SOC single point with band energies, 5 runs (2 atoms, 5×5×5 k-mesh): from 6 s (bands at 4 k-points) to 10 s (bands at 42 k-points) on 4 vCPUs (Intel Xeon), summing to 38 s.", "Gaussian-process model of a hybrid's correction to the bands, 3 runs: 1 to 2 s each on 4 vCPUs, summing to 4 s.", "HSE06+SOC single point with band energies, 2 runs (2 atoms, 4×4×4 k-mesh, light settings): 14 s (bands at 20 k-points) and 18 s (bands at 28 k-points) on 16 vCPUs (Intel Xeon).", "BoltzTraP2, band interpolation and Boltzmann transport (2 atoms, 4 bands, 57 irreducible k-points): 7 s on 4 vCPUs (AMD EPYC).", "BoltzTraP2, band interpolation and search for valleys (2 atoms, 4 bands, 57 irreducible k-points): 4 s on 4 vCPUs (AMD EPYC).", "Together these used 13 vCPU-minutes."]}}